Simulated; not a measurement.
{"formula": "LiLa2ScS5", "space_group": "Cmc2_1", "property": "refractive index and optical absorption", "method": {"name": "r²SCAN by independent particles, moved to HSE06's gap, without excitons, local fields, phonons or spin–orbit coupling", "program": "dft", "known_error": "In our tests on 54 crystals with direct gaps over 1.2 eV, it missed the refractive index measured below the gap by 3% on average, while Abbe numbers were about a quarter too high, and absorption near the edge was often only half the measured."}, "notes": ["r²SCAN misplaces the f levels of La, so the transitions from or to them are unreliable.", "The onsets share the error of HSE06's gap. In our tests on 150 semiconductors to which it gave 1 to 4 eV, HSE06 missed the measured gap by 0.3 eV on average, and was up to about 1 eV too narrow in ionic ones.", "Coordinates of k are in the reciprocal axes of the conventional cell.", "The remaining notes are on the crystal's structure and ground state.", "The gap in r²SCAN is typically 20 to 30% too narrow, by our tests."], "caution": "Some of these results are doubtful; see the notes after them.", "values": {"refractive_index_at_long_wavelengths": 2.61, "electronic_permittivity": 6.81, "refractive_index_at_589_nm": 2.86, "refractive_index_at_589_nm_by_polarisation": {"along a": 2.88, "along b": 2.93, "along c": 2.77}, "birefringence_at_long_wavelengths": 0.132, "birefringence_at_589_nm": 0.16, "abbe_number": null, "onset_of_direct_absorption_at_1_per_μm_eV": 2.11, "onset_above_band_gap_eV": 0.5, "onset_of_direct_absorption_at_10_per_μm_eV": 3.32, "direct_absorption_at_589_nm_per_μm": 0.96, "efficiency_of_an_ideal_solar_cell_0.5_μm_thick_by_direct_absorption_percent": 15.7}, "structure": {"cell": {"a": 3.986, "b": 16.471, "c": 11.794}, "sites": [["Li", "4a", 0, 0.0458, 0], ["La", "4a", 0, 0.3711, 0.1614], ["La", "4a", 0, 0.393, 0.7793], ["Sc", "4a", 0, 0.3006, 0.4551], ["S", "4a", 0, 0.0028, 0.6855], ["S", "4a", 0, 0.1427, 0.4644], ["S", "4a", 0, 0.1905, 0.1021], ["S", "4a", 0, 0.2157, 0.8067], ["S", "4a", 0, 0.4458, 0.4031]], "relaxed_in": "r²SCAN", "starting_structure": "a calculated one from the Alexandria database"}, "ground_state": {"method": "r²SCAN", "program": "dft", "energy_above_hull_meV_per_atom": 43, "magnetic_order": "none"}, "notes_on_the_results": {"notes": ["Every transition is moved up by 0.47 eV, which makes the least direct gap 1.70 eV, as in HSE06. The band gap in HSE06 is 1.61 eV, and without phonons nothing is absorbed between the two.", "The transition across r²SCAN's least direct gap, at the zone-boundary point k = (0, 1, 0), is weak: its Kane energy 2|p|²/m is 0.01 eV, as a mean over polarisations (0.00 along a, 0.03 along b and 0.00 along c). The first transition at that point whose mean Kane energy is 1 eV or more lies 1.84 eV higher.", "Direct absorption that is under 1 per μm, but can still matter in a thick piece, begins at the least direct gap of 1.70 eV.", "Some polarisation reaches 1 per μm at 2.08 eV, and at 2.24 eV all of them do, a spread of 0.16 eV. By axis, it is first reached at 2.08 eV along a, 2.17 eV along b and 2.24 eV along c.", "Up to 9 eV, the mean ε₂, smoothed by 0.1 eV, has peaks of 8.2 at 4.0 eV and 8.4 at 6.5 eV.", "Light of 589 nm lies above the direct gap, so the index there is the real part of a complex one, which we haven't tested and which can change fast with the wavelength. The mean index rises by 0.1584 from 656 to 486 nm, for an Abbe number of 11.8, which doesn't count, since the crystal absorbs at or near those wavelengths.", "Sunlight (AM1.5G) offers 25.0 mA/cm² above the band gap of 1.61 eV, of which a film 500 nm thick on a mirror, with no reflection at its front, absorbs 13.2 by direct transitions. With only the radiative loss of a perfect absorber with that gap, a film's efficiency would be 15.7%."]}, "run_times": {"this_property": ["HSE06 single point with band energies (18 atoms, 81 k-points, bands at 6 k-points): 36 s on 32 vCPUs (Intel Xeon).", "r²SCAN single point with independent-particle optics (18 atoms, 81 k-points, 198 bands, k·p interpolation between the k-points): 2.2 min on 4 vCPUs (Intel Xeon).", "r²SCAN single point with independent-particle optics (18 atoms, 81 k-points, 1 k-point for the optics, 84 empty bands): 56 s on 4 vCPUs (Intel Xeon).", "Together these used 32 vCPU-minutes."]}}